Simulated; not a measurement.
{"formula": "Mn6O7F5", "space_group": "P1", "property": "Bader charges", "method": {"name": "r²SCAN+U (U = 1.7 eV on Mn), with Bader's analysis of the density", "program": "our DFT code", "known_error": "In our tests on over 100 crystals, our DFT code's and VASP's mean charges of an element differed by 0.01 e in the median, and by about 0.3 e at most, in perchlorates, where our DFT code's match a calculation with all the electrons."}, "notes": ["Sites are numbered by element in the order of the structure's list, and are given only where an element's atoms differ by 0.05 e or more.", "A Bader charge is not an oxidation state: in a salt it's usually smaller, and in an alloy it also counts how the atoms share the space.", "Our own script averages the atoms' charges, and gives any maximum of the density on a bond between two like atoms of a non-metal or metalloid to those atoms.", "The remaining notes are on the crystal's structure and ground state.", "In our tests on oxides, the gap in r²SCAN with a U missed measured ones by 0.5 eV on average, and was about as often too wide as too narrow.", "r²SCAN+U can choose the wrong magnetic order, or give one to a crystal that really has none."], "values": {"mean_charges_e": {"Mn": 1.94, "O": -1.13, "F": -0.75}, "charges_of_unlike_sites_e": {"Mn1": 2.1, "Mn2": 1.95, "Mn3": 1.9, "Mn4": 1.89, "Mn5": 1.89, "Mn6": 1.91, "O1": -1.16, "O2": -1.12, "O3": -1.16, "O4": -1.16, "O5": -1.16, "O6": -1.12, "O7": -1.04, "F1": -0.78, "F2": -0.73, "F3": -0.72, "F4": -0.77, "F5": -0.73}, "mean_basin_volumes_Å3": {"Mn": 7.9, "O": 12.8, "F": 12.2}}, "structure": {"cell": {"a": 4.747, "b": 5.646, "c": 7.511, "alpha": 83.87, "beta": 85.52, "gamma": 81.77}, "sites": [["Mn", "1a", 0, 0, 0], ["Mn", "1a", 0.0057, 0.3449, 0.6627], ["Mn", "1a", 0.5068, 0.1806, 0.3281], ["Mn", "1a", 0.5013, 0.8424, 0.6594], ["Mn", "1a", 0.5304, 0.5279, 0.0031], ["Mn", "1a", 0.997, 0.6782, 0.3201], ["O", "1a", 0.3055, 0.1426, 0.5616], ["O", "1a", 0.3051, 0.8079, 0.8927], ["O", "1a", 0.3196, 0.4825, 0.2274], ["O", "1a", 0.702, 0.5446, 0.7631], ["O", "1a", 0.6975, 0.8806, 0.4293], ["O", "1a", 0.7158, 0.2208, 0.0979], ["O", "1a", 0.8355, 0.7445, 0.0969], ["F", "1a", 0.1854, 0.6449, 0.5458], ["F", "1a", 0.1792, 0.283, 0.8917], ["F", "1a", 0.2015, 0.9937, 0.2024], ["F", "1a", 0.8149, 0.3722, 0.4418], ["F", "1a", 0.8176, 0.037, 0.7852]], "relaxed_in": "r²SCAN+U (U = 1.7 eV on Mn)", "starting_structure": "a calculated one from the Materials Project"}, "ground_state": {"method": "r²SCAN+U", "program": "our DFT code", "energy_above_hull_meV_per_atom": 28, "magnetic_order": "antiferromagnetic"}, "run_times": {"this_property": ["Our DFT code, r²SCAN+U single point with Bader charges (36 atoms, 96 k-points, spin-polarised): 3.1 min on 16 vCPUs (Intel Xeon)."]}}